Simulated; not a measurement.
{"formula": "Na2Cu2B12O21", "space_group": "C2/c", "property": "band gap", "method": {"name": "HSE06, without phonons or spin–orbit coupling", "program": "dft", "known_error": "In our tests on nine magnetic oxides of copper, HSE06's gap was always wider than the measured one, by 1.4 eV on average."}, "notes": ["Whether the gap is direct is judged in the zone of the magnetic cell, which is twice as large as the crystal's primitive cell and folds its bands.", "Excitations within a partly filled d shell can absorb light far below this gap.", "The remaining notes are on the crystal's structure and ground state.", "r²SCAN can choose the wrong magnetic order, or give one to a crystal that really has none."], "values": {"band_gap_eV": 4.57, "gap_type": "direct", "least_direct_gap_eV": 4.57, "sizes_of_the_largest_moments_within_atomic_spheres_μB": {"Cu": 0.78}}, "structure": {"cell": {"a": 23.521, "b": 4.689, "c": 17.313, "beta": 125.22}, "sites": [["Na", "8f", 0.1356, 0.0921, 0.4901], ["Cu", "8f", 0.0484, 0.01, 0.1073], ["B", "8f", 0.0152, 0.4071, 0.8275], ["B", "8f", 0.0572, 0.4424, 0.9914], ["B", "8f", 0.0869, 0.114, 0.7973], ["B", "8f", 0.1616, 0.4267, 0.1534], ["B", "8f", 0.165, 0.239, 0.2934], ["B", "8f", 0.2474, 0.4139, 0.8161], ["O", "4e", 0, 0.4258, 0.25], ["O", "8f", 0.0305, 0.4226, 0.4067], ["O", "8f", 0.0367, 0.1752, 0.9956], ["O", "8f", 0.0489, 0.2043, 0.7047], ["O", "8f", 0.0739, 0.21, 0.8593], ["O", "8f", 0.1068, 0.416, 0.572], ["O", "8f", 0.1317, 0.2458, 0.1968], ["O", "8f", 0.1424, 0.0702, 0.3347], ["O", "8f", 0.1927, 0.2285, 0.1217], ["O", "8f", 0.2103, 0.3712, 0.7217], ["O", "8f", 0.2221, 0.4044, 0.3535]], "relaxed_in": "r²SCAN", "starting_structure": "a calculated one from the Materials Project"}, "ground_state": {"method": "r²SCAN", "program": "dft", "energy_above_hull_meV_per_atom": 4, "band_gap_eV": 2.05, "magnetic_order": "antiferromagnetic"}, "run_times": {"this_property": ["HSE06 single point (148 atoms, 4 k-points, spin-polarised): 86 s on 32 vCPUs (AMD EPYC)."]}}